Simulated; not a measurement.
{"formula": "Zr2InN", "space_group": "P6_3/mmc", "property": "dilute substitutional solute", "of": {"solute": "Al"}, "method": {"name": "r²SCAN supercell, relaxed in a fixed cell and corrected for its strain", "program": "dft", "known_error": "In pure non-magnetic metals, plain r²SCAN missed 22 measured heats of solution by 0.13 eV on average and up to 0.5, 32 changes of volume by 0.6 Å³ and up to 3.8, with transition metals' the worst, and 18 bindings with a vacancy by 0.07 eV and up to 0.2, and all three heats at saturation were 0.3 to 0.7 eV too high; no compound was checked."}, "notes": ["One atom of Al took the place of one of In or Zr or N in a supercell of 72 atoms that repeats every 9.9 Å, and the atoms were relaxed in the fixed cell. Each of three unlike sites was calculated."], "structure": {"cell": {"a": 3.29, "c": 14.915}, "sites": [["Zr", "4f", "1/3", "2/3", 0.5839], ["In", "2c", "1/3", "2/3", 0.25], ["N", "2a", 0, 0, 0]], "relaxed_in": "r²SCAN", "starting_structure": "a calculated one from the Materials Project"}, "values": {"replaces": "In", "heat_of_solution_from_its_element_eV": -0.41, "chemical_potential_of_the_replaced_atom_for_that_heat_from_its_element_eV": -0.57, "heat_of_solution_at_saturation_eV": 0.31, "change_of_volume_Å3_per_solute_atom": -3.7}, "ground_state": {"method": "r²SCAN", "program": "dft", "energy_above_hull_meV_per_atom": 0, "magnetic_order": "none"}, "notes_on_the_results": {"notes": ["Its heat of solution on In is −0.41 eV, counted from fcc Al (space group Fm-3m), so dissolving it gives off heat. That is for the growth of the host that favours the solute most, with a chemical potential, counted from the element at 0 K, of −0.57 eV for In, in equilibrium with solid InZr₄N₃ from OQMD and solid Zr₃InN (structure by analogy). The heat would be 1.71 eV on Zr and 2.43 eV on N, in the growth that favours each. So those differences needn't be site preferences. The Al prefers the site of In to that of Zr by 2.47 eV where the host is grown poorest in In, the site of In to that of Zr by 1.78 eV where it is poorest in Zr, and the site of In to that of Zr by 2.36 eV where it is poorest in N. At saturation the heat on In is 0.31 eV, with chemical potentials, counted from the elements at 0 K, of −0.69 eV for Al and −0.54 eV for In, in equilibrium with solid InZr₄N₃ from OQMD, solid ZrAl₂ from the Materials Project and solid Zr₃AlN from the Materials Project. That heat depends on how stable solid InZr₄N₃ really is, for which only a predicted structure was used. The higher the heat at saturation, the less dissolves.", "With the Al on In, relaxing moves the nearest atoms: 6 Zr by 0.03 Å inwards; 6 In by 0.04 Å inwards. The Al stays on the site, and as nearest neighbours has 6 Zr at 3.09 Å and 6 In at 3.25 Å. By the cell's stress and the host's bulk modulus, each atom of Al would shrink the crystal by 3.7 Å³, or 21% of a mean atom's volume. This state has no moments, and no run started with one on the solute.", "On Zr the Al would change the volume by −5.2 Å³, and has 3 N at 2.10 Å. On N it would change the volume by +20.2 Å³, and has 6 Zr at 2.50 Å.", "No site between the atoms was calculated. Each cell was relaxed again after the Al had been pushed 0.3 Å off its place, so that no symmetry could hold it. That gained no more than 0.02 eV. A lower form may still have been missed. Zero-point motion and the entropy of vibrations are left out."]}, "run_times": {"this_property": ["Choice of a supercell: 2 s on 16 vCPUs (AMD EPYC).", "r²SCAN single point, 3 runs (8 atoms, 1,296 k-points): 12 to 18 s each on 4 vCPUs (AMD EPYC), summing to 43 s.", "r²SCAN single point, 6 runs (72 atoms): from 65 s (18 k-points, spin-polarised) to 3.0 min (144 k-points) on 16 vCPUs (AMD EPYC), summing to 10 min.", "r²SCAN relaxation in a fixed cell, 9 runs (72 atoms, 18 k-points): from 31 s (4 steps) to 2.6 min (5 steps) on 16 vCPUs (AMD EPYC), summing to 12 min.", "Together these used 5.8 vCPU-hours.", "Its runs, timed or not, include those on the perfect crystal, but not any shared ones behind its elements' energies and its competing phases."]}}